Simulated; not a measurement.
{"formula": "ZrCo4Ge2", "space_group": "P4_2/mnm", "property": "relaxed structure and formation energy", "method": {"name": "r²SCAN", "program": "dft", "known_error": "On magnetic metals in our tests, it missed measured formation enthalpies by 0.08 eV per atom and volumes by 2% on average. Its competing phases and elements may have used any of our builds. Put on one zero, their energies agreed within 0.13 meV per atom in nine of ten, but about one magnetic run in fifty ended in another state."}, "notes": ["A learned potential took the relaxation's first steps, and DFT finished it. No distortion of lower symmetry was looked for, except any that an order of spins or orbitals brings, so the crystal may be unstable against one.", "The hull is built from a list of measured and predicted phases of these elements, in the same method. Most of those were relaxed by a learned potential and then loosely by DFT, which in a few left the potential's cell as it was.", "In our tests the cohesive energies of 22 transition metals missed by 0.4 eV per atom on average, and a compound carries its elements' errors in proportion.", "The states at the Fermi level are averaged over about 0.1 eV.", "The formation energy is relative to ω-Zr (lower in r²SCAN than its usual form), ferromagnetic fcc Co (lower in r²SCAN than its usual form) and diamond Ge.", "Our list of phases has no other structure of this formula, so none was compared.", "r²SCAN puts the magnetic metals Cr, Fe and Co too low in energy beside many of their compounds, so one that has been made can seem unstable, most of all where that element is among its competing phases. In our tests, the formation energies of CoSb, Co₂P, Zr₂Co, HfCo₂, FeGe, FeSi and Cr₃Si lay about 0.1 to 0.2 eV per atom above measured ones, but those of Pt's alloys with Cr or Fe (CrPt₃, FePt, FePt₃ and Fe₃Pt) lay about as far below.", "r²SCAN can give a metal moments that are too large, or that the real one lacks, and can choose the wrong order."], "structure": {"cell": {"a": 6.967, "c": 3.867}, "sites": [["Zr", "2a", 0, 0, 0], ["Co", "8i", 0.1443, 0.5952, 0], ["Ge", "4f", 0.288, 0.288, 0]], "relaxed_in": "r²SCAN", "before_relaxation": {"source": "a calculated one from the Alexandria database", "space_group": "P4_2/mnm", "cell": {"a": 7.076, "c": 3.731}, "sites": [["Zr", "2a", 0, 0, 0], ["Co", "8i", 0.1475, 0.587, 0], ["Ge", "4f", 0.2821, 0.2821, 0]]}}, "values": {"formation_energy_eV_per_atom": -0.291, "energy_above_hull_meV_per_atom": 49, "cohesive_energy_eV_per_atom": 4.91, "band_gap_eV": 0.0, "states_at_fermi_level_per_eV_per_atom": 0.56, "unenhanced_sommerfeld_coefficient_mJ_per_K2_per_mol_of_atoms": 1.33, "density_g_per_cm3": 8.36, "volume_Å3_per_atom": 13.41, "magnetic_order": "ferromagnetic", "kind_of_order_is_decided_in_this_method": true, "net_moment_μB_per_formula_unit": 6.35, "dimensions_of_bonding": 3, "is_polar": false, "nearest_neighbours_Å": {"Co–Ge": 2.36, "Zr–Ge": 2.84}, "neighbours": {"Zr": "6 Ge (2 at 2.84 and 4 at 2.85 Å) and 12 Co (4 at 2.99 and 8 at 3.21 Å)", "Co": "3 Ge (1 at 2.36 and 2 at 2.40 Å), 6 Co (1 at 2.41, 1 at 2.57 and 4 at 2.58 Å) and 3 Zr (1 at 2.99 and 2 at 3.21 Å) [1 more Ge at 3.12 Å]", "Ge": "6 Co (2 at 2.36 and 4 at 2.40 Å) and 3 Zr (1 at 2.84 and 2 at 2.85 Å)"}, "shortest_distances_of_other_pairs_Å": {"Zr–Zr": 3.87, "Ge–Ge": 3.87}, "lowest_mixture_of_other_formulas": [{"formula": "Zr4Co7Ge6", "space_group": "Im-3m", "share_of_atoms": 0.607, "formation_energy_eV_per_atom": -0.535, "structure_is_from": "the Materials Project"}, {"formula": "Co", "share_of_atoms": 0.25}, {"formula": "CoGe", "space_group": "Pnma", "share_of_atoms": 0.143, "formation_energy_eV_per_atom": -0.104, "structure_is_by_analogy": true}], "energy_above_that_mixture_meV_per_atom": 49}, "run_times": {"relaxation_and_ground_state": ["The learned potential PET-OMat, first guess at the structure, which DFT may not use (14 atoms): 7 s on 4 vCPUs (AMD EPYC).", "r²SCAN single point, 7 runs: from 12 s (14 atoms, 48 k-points, spin-polarised) to 56 s (28 atoms, 24 k-points, spin-polarised) on 4 vCPUs (Intel Xeon), summing to 3.1 min.", "r²SCAN single point, 19 runs (spin-polarised): from 6 s (14 atoms, 225 k-points, light settings) to 2.8 min (56 atoms, 4×4×4 k-mesh, light settings) on 16 vCPUs, summing to 15 min.", "r²SCAN relaxation, 6 runs (spin-polarised): from 20 s (14 atoms, 216 k-points, 6 steps) to 8.8 min (56 atoms, 75 k-points, 9 steps) on 16 vCPUs (Intel Xeon), summing to 15 min.", "r²SCAN single point (28 atoms, 90 k-points, spin-polarised, light settings): 67 s on 16 vCPUs (Intel Xeon).", "r²SCAN single point with band energies (14 atoms, 504 k-points, bands at 138 k-points, spin-polarised): 50 s on 16 vCPUs (Intel Xeon).", "Together these used 8.6 vCPU-hours."]}}